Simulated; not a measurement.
{"formula": "MnPd5Cu4", "space_group": "P4/mmm", "property": "magnetic moments under pressure", "method": {"name": "r²SCAN, from cells of slightly less and more volume with the shape and atoms relaxed, at 0 K", "program": "dft", "known_error": "In our tests of r²SCAN on three strongly magnetic metals, the net moment's fall with pressure was within 12% of the measured one in two of them, but three times too small in YFe₂, and in 29 crystals whose d ln m/d ln V was 1 or more, another meta-GGA found no magnetic order in half, and typically differed by a factor of two in the rest."}, "notes": ["The remaining notes are on the crystal's structure and ground state.", "r²SCAN can give a metal moments that are too large, or that the real one lacks, and can choose the wrong order."], "values": {"log_moment_slope_with_log_volume": 0.34, "hydrostatic_bulk_modulus_GPa": 165}, "structure": {"cell": {"a": 3.009, "c": 14.95}, "sites": [["Mn", "1a", 0, 0, 0], ["Pd", "1d", 0.5, 0.5, 0.5], ["Pd", "2h", 0.5, 0.5, 0.1065], ["Pd", "2h", 0.5, 0.5, 0.3036], ["Cu", "2g", 0, 0, 0.2071], ["Cu", "2g", 0, 0, 0.4021]], "relaxed_in": "r²SCAN", "starting_structure": "a calculated one from the Alexandria database"}, "ground_state": {"method": "r²SCAN", "program": "dft", "energy_above_hull_meV_per_atom": 9, "magnetic_order": "antiferromagnetic"}, "notes_on_the_results": {"notes": ["With 2% less and more volume (steps of 0.02 in ln V), and the shape and atoms relaxed, in the same magnetic order, the pressure changes by +3.48 and −3.13 GPa, which is a bulk modulus of 165 GPa. Each 1% of volume changes a by 0.34% and c by 0.32%.", "The integral of the spin density's size, which is 0.46 μB per atom, changes by −0.69% when squeezed and by +0.67% when stretched, so d ln m/d ln V is 0.34."]}, "run_times": {"this_property": ["r²SCAN relaxation in a fixed cell, 5 runs (20 atoms, 324 k-points, spin-polarised): from 52 s to 79 s (both of those: 3 steps) on 16 vCPUs (Intel Xeon), summing to 5.4 min."]}}